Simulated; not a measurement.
{"formula": "BaCa2PdO5", "space_group": "Immm", "property": "relaxed structure and formation energy", "method": {"name": "r²SCAN", "program": "dft", "known_error": "On oxides and halides in our tests, it missed measured formation enthalpies by 0.07 eV per atom and volumes by 1% on average. Its competing phases and elements may have used any of our builds. Put on one zero, their energies agreed within 0.13 meV per atom in nine of ten, but about one magnetic run in fifty ended in another state."}, "notes": ["A learned potential took the relaxation's first steps, and DFT finished it. No distortion of lower symmetry was looked for, except any that an order of spins or orbitals brings, so the crystal may be unstable against one.", "The hull is built from a list of measured and predicted phases of these elements, in the same method. Most of those were relaxed by a learned potential and then loosely by DFT, which in a few left the potential's cell as it was.", "In our tests the cohesive energies of 22 transition metals missed by 0.4 eV per atom on average, and a compound carries its elements' errors in proportion.", "A label such as O1 counts that element's sites, in the structure's order.", "The formation energy is relative to bcc Ba, fcc Ca, fcc Pd (ferromagnetic in r²SCAN, unlike the real metal; the moments lower that metal by about 10 meV per Pd atom) and O₂ molecules.", "Our list of phases has no other structure of this formula, so none was compared."], "caution": "Some of these results are doubtful; see the notes after them.", "values": {"formation_energy_eV_per_atom": -2.319, "energy_above_hull_meV_per_atom": 37, "cohesive_energy_eV_per_atom": 5.04, "band_gap_eV": 0.0, "states_at_fermi_level_per_eV_per_atom": 0.06, "unenhanced_sommerfeld_coefficient_mJ_per_K2_per_mol_of_atoms": 0.13, "density_g_per_cm3": 5.35, "volume_Å3_per_atom": 13.92, "magnetic_order": "none", "dimensions_of_bonding": 3, "is_polar": false, "nearest_neighbours_Å": {"Pd–O": 1.95, "Ca–O": 2.3, "Ba–O": 2.89}, "neighbours": {"Ba": "10 O (2 at 2.89 and 8 at 2.90 Å)", "Ca": "7 O (2 at 2.30, 1 at 2.35 and 4 at 2.52 Å)", "Pd": "6 O (2 at 1.95 and 4 at 2.03 Å) [PdO₆ octahedron, angles 84 to 96°]", "O1": "2 Pd at 1.95 Å (180° apart), 2 Ca at 2.35 Å and 2 Ba at 2.89 Å", "O2": "1 Pd at 2.03 Å, 3 Ca (1 at 2.30 and 2 at 2.52 Å) and 2 Ba at 2.90 Å"}, "shortest_distances_of_other_pairs_Å": {"Ca–Pd": 3.05, "Ba–Pd": 3.49, "Ca–Ca": 3.59, "Ba–Ca": 3.72, "Ba–Ba": 3.89, "Pd–Pd": 3.89}, "lowest_mixture_of_other_formulas": [{"formula": "Ca6PdO8", "space_group": "Fm-3m", "share_of_atoms": 0.513, "formation_energy_eV_per_atom": -2.724, "structure_is_by_analogy": true}, {"formula": "BaPdO3", "space_group": "P6_3cm", "share_of_atoms": 0.299, "formation_energy_eV_per_atom": -1.664, "structure_is_by_analogy": true}, {"formula": "Ba3CaPdO6", "space_group": "R-3c", "share_of_atoms": 0.188, "formation_energy_eV_per_atom": -2.453, "structure_is_by_analogy": true}], "energy_above_that_mixture_meV_per_atom": 37}, "structure": {"cell": {"a": 3.893, "b": 5.786, "c": 11.12}, "sites": [["Ba", "2a", 0, 0, 0], ["Ca", "4j", 0.5, 0, 0.2891], ["Pd", "2c", 0.5, 0.5, 0], ["O", "2d", 0.5, 0, 0.5], ["O", "8l", 0, 0.2345, 0.3646]], "relaxed_in": "r²SCAN", "before_relaxation": {"source": "a calculated one, made by putting other elements into a structure from the Materials Project or the Crystallography Open Database and relaxing it with the learned potential PET-OMat", "space_group": "Immm", "cell": {"a": 3.951, "b": 5.833, "c": 11.247}, "sites": [["Ba", "2a", 0, 0, 0], ["Ca", "4j", 0.5, 0, 0.2894], ["Pd", "2c", 0.5, 0.5, 0], ["O", "2d", 0.5, 0, 0.5], ["O", "8l", 0, 0.2348, 0.364]]}}, "notes_on_the_results": {"notes": ["The states at the Fermi level are averaged over about 0.1 eV. Its bands overlap so little that this average may be what gives it most of them, so they and the Sommerfeld coefficient are only rough.", "Through its 10 O, Ba shares faces with 2 Ba, 4 Ca and 4 Pd, edges with 4 Ca, and corners with 2 Ba and 8 Ca. Through its 7 O, Ca shares faces with 2 Ba and 2 Pd, edges with 2 Ba and 6 Ca, and corners with 4 Ba, 1 Ca and 2 Pd. Through its 6 O, Pd shares faces with 4 Ba and 4 Ca, and corners with 4 Ca and 2 Pd (Pd–O–Pd 180°).", "No lower state came from starting with parallel or opposed spins.", "It has no gap, as the valence and conduction bands overlap, by at least 0.03 eV.", "Its bands, in r²SCAN, touch or overlap only slightly, and that functional can close a real gap."]}, "run_times": {"relaxation_and_ground_state": ["The learned potential PET-MAD, first guess at the structure, which DFT may not use (9 atoms): 13 s on 4 vCPUs (AMD EPYC).", "r²SCAN single point, 9 runs: from 7 s (9 atoms, 135 k-points, light settings) to 19 s (9 atoms, 648 k-points) on 4 vCPUs (AMD EPYC), summing to 98 s.", "r²SCAN single point, 3 runs (18 atoms, spin-polarised, light settings): from 8 s (72 k-points) to 15 s (96 k-points) on 16 vCPUs (AMD EPYC), summing to 36 s.", "r²SCAN relaxation (9 atoms, 320 k-points, 6 steps): 10 s on 16 vCPUs (AMD EPYC).", "r²SCAN single point with band energies, 2 runs (9 atoms, 360 k-points): 18 s (bands at 1,009 k-points) and 19 s (bands at 249 k-points) on 16 vCPUs (AMD EPYC).", "r²SCAN single point with band energies (9 atoms, 360 k-points, bands at 37 k-points): 15 s on 4 vCPUs (AMD EPYC).", "Together these used 31 vCPU-minutes."]}}